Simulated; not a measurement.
{"formula": "LaSb2O6", "space_group": "P-31m", "property": "Bader charges", "method": {"name": "r²SCAN, with Bader's analysis of the density", "program": "our DFT code", "known_error": "In our tests on over 100 crystals, our DFT code's and VASP's mean charges of an element differed by 0.01 e in the median, and by about 0.3 e at most, in perchlorates, where our DFT code's match a calculation with all the electrons."}, "notes": ["A Bader charge is not an oxidation state: in a salt it's usually smaller, and in an alloy it also counts how the atoms share the space.", "Our own script averages the atoms' charges, and gives any maximum of the density on a bond between two like atoms of a non-metal or metalloid to those atoms.", "Electrons between the atoms, as in an electride, count as an atom's unless the density has a maximum there.", "The values leave out spin–orbit coupling."], "caution": "The crystal's structure or ground state is in some doubt; see the notes after the results.", "values": {"mean_charges_e": {"La": 2.28, "Sb": 2.76, "O": -1.3}, "mean_basin_volumes_Å3": {"La": 20.0, "Sb": 10.6, "O": 15.3}}, "structure": {"cell": {"a": 5.469, "c": 5.147}, "sites": [["La", "1a", 0, 0, 0], ["Sb", "2d", "1/3", "2/3", 0.5], ["O", "6k", 0.3684, 0, 0.285]], "relaxed_in": "r²SCAN", "starting_structure": "a calculated one from the Open Quantum Materials Database"}, "ground_state": {"method": "r²SCAN", "program": "our DFT code", "energy_above_hull_meV_per_atom": 153, "magnetic_order": "none"}, "notes_on_the_results": {"notes": ["The remaining notes are on the crystal's structure and ground state.", "By the formula's charges, its Sb has a partly filled s shell, so in the real crystal those ions may split into two valences and open a gap. In our tests BaBiO₃, SrBiO₃ and BiO₂ were metals with one Bi site, but had gaps in lower forms with two."]}, "run_times": {"this_property": ["Our DFT code, r²SCAN single point with Bader charges (9 atoms, 768 k-points): 22 s on 4 vCPUs (Intel Xeon)."]}}